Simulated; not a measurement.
{"formula": "Tb5Tl3", "space_group": "I4/mcm", "property": "optical response and colour of a metal", "method": {"name": "r²SCAN", "program": "our DFT code", "known_error": "In our tests on 21 metals, its reflectance near 633 nm missed the measured one by 4 percentage points in the median, but by 19 to 28 in copper, TiN and AuAl₂, and in an earlier test by 38 in VN."}, "notes": ["The spectrum is that of independent particles, without local fields or spin–orbit coupling. The free electrons' damping isn't calculated, but taken as 0.1 eV. The transitions between bands are smeared by 0.1 eV, and their lifetimes, which would smooth peaks and dips, are left out.", "A reflectance is a flat surface's at normal incidence, and the colour is that of its mirror reflection in daylight. They and ε are means over polarisations. The film is free-standing and has that mean ε, and the sunlight is AM1.5G. The sphere is far smaller than the wavelength, and a value for a range is a mean over photon energy. The dip is the lowest clear local minimum from 390 to 750 nm, and its place is only rough.", "The 4f electrons of Tb are held in the core, so every transition from or to them is missing.", "The lowest plasmon is taken as the first energy at which ε₁ rises through zero with an ε₂ under 2, or under 5 if that zero is sharp. The strongest peak of energy loss can lie far higher. Over 8 eV ε₁ often grazes zero, so the plasmon can be many eV wide, and another zero could have counted. Its energy hasn't been tested against measurement.", "The remaining notes are on the crystal's structure and ground state.", "Tb is calculated as trivalent, with its 4f electrons held in the core, so their moment and levels are left out. Its PAW file is pslibrary's, regenerated with an added f projector that was set by agreement with VASP.", "The ground state's values with spin–orbit coupling are our DFT code's without it, plus the changes that VASP finds in r²SCAN, since our DFT code can't add it with our PAW files that hold 4f electrons in the core."], "caution": "The crystal's structure or ground state is in some doubt; see the notes after the results.", "values": {"unscreened_plasma_energy_of_free_electrons_eV": 1.41, "polarisation_of_plasmon_and_onset": "none, as they are those of the mean ε", "lowest_plasmon_eV": 11.7, "interband_onset_eV": null, "reflectance_percent": {"450 nm": 34, "550 nm": 38, "633 nm": 51, "650 nm": 53}, "permittivity_at_633_nm": {"ε1": -2.6, "ε2": 11}, "dip_in_reflectance": {"wavelength_nm": 490, "reflectance_percent": 32}, "interband_ε2": {"0.5 eV": 59, "0.75 eV": 40, "1 eV": 37, "1.25 eV": 31, "1.5 eV": 21, "2 eV": 11, "3 eV": 9.5, "5 eV": 8.5}, "plasmonic_quality_−ε1/ε2_at_633_nm": 0.23, "colour_CIELAB": {"L*": 70, "a*": 10, "b*": 8, "C*": 13}, "sunlight_absorbed_by_an_opaque_piece_percent": 48, "daylight_through_a_10_nm_film_percent": 44, "width_of_hyperbolic_range_eV": 0.0, "absorption_of_a_small_sphere_in_water_um2_per_um3": {"400 to 700 nm": 21, "700 to 1350 nm": 6.1}, "mean_interband_ε2_from_800_to_2500_nm": 36}, "structure": {"cell": {"a": 8.06, "c": 14.33}, "sites": [["Tb", "4c", 0, 0, 0], ["Tb", "16l", 0.1621, 0.6621, 0.1507], ["Tl", "4a", 0, 0, 0.25], ["Tl", "8h", 0.3661, 0.8661, 0]], "relaxed_in": "r²SCAN", "starting_structure": "a calculated one from the Materials Project"}, "ground_state": {"method": "r²SCAN", "program": "our DFT code", "energy_above_hull_meV_per_atom": 34, "magnetic_order_without_4f_moments": "none"}, "notes_on_the_results": {"notes": ["The mean ε₁ first rises through zero at 2.27 eV, but with an ε₂ of 8.1 that is too damped to count as a plasmon. The lowest zero that is sharp, or has little loss, is the plasmon at 11.70 eV.", "Up to 8 eV, the mean ε₂ of the transitions between bands has a local peak of 12 at 4.1 eV. It is already over 1 at 0.3 eV, the lowest energy that is looked at, so no onset is given. A clear window, in which it stays under 1 just above the plasmon, is looked for only where the plasmon lies under 5 eV.", "At 633 nm, by axis, ε is −4.1 + 8.9i across c and 0.54 + 15i along c. Depending on the polarisation, it reflects 52% across c and 49% along c, a contrast of 4 points by the unrounded values.", "Between 0.5 and 5 eV, a small sphere of it in water absorbs with its most prominent peak at 2.20 eV, where its cross-section for each volume is 27 μm² per μm³ and ε is −0.92 + 6.3i. By 5 eV that cross-section has risen further, to 63. The sphere's plasmon needs ε₁ near −3.5 and a small ε₂.", "From 3.99 eV to 4.33 eV, ε₁ is negative for one polarisation and positive for another, and that is the widest of several such stretches. But to count as hyperbolic it has to be larger in size than ε₂ in both, and no such range is 0.05 eV wide. Within that stretch it comes nearest at 4.04 eV, where ε is 2.8 + 13i across c and −0.31 + 9.6i along c.", "The remaining notes are on the crystal's structure and ground state.", "Another structure of this formula, one from the Materials Project in space group I4/mcm too but with its atoms arranged differently, lies 28 meV per atom below the crystal.", "Its lanthanide's own metal may have a lower magnetic order or stacking than we have counted, which could raise the energy above the hull slightly.", "In r²SCAN the crystal came out without moments, but a metal with much Tb can have a lower state with weak 5d moments, as the element has. Its formation energy, and any height above the hull, would then be slightly too high."]}, "run_times": {"this_property": ["Our DFT code, r²SCAN single point with independent-particle optics (16 atoms, 147 k-points, 271 bands, k·p interpolation between the k-points): 2.8 min on 4 vCPUs (AMD EPYC)."]}}